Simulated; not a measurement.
{"formula": "Zn2Mn2Nb2O9", "space_group": "P-3c1", "property": "phonon spectrum", "method": {"name": "harmonic phonons by finite displacements in r²SCAN+U", "program": "The DFT code for the forces and phonopy 4.13 for the interpolation, with our own scripts for the force constants and sums", "known_error": "In our tests of r²SCAN on magnetic insulators, mostly with a U, the highest optical frequency at Γ, without any longitudinal shift, was typically 1% from the measured one and at worst 35% (17 crystals), and the entropy, which lacks the spins' part, up to 22% too low (4)."}, "notes": ["The force constants are from frozen waves at 4 distinct wavevectors, on a superlattice that is at least 10 Å across.", "The LO–TO splitting is from Born charges and ε∞ found by perturbation theory with PBEsol+U, on the crystal as relaxed in PBEsol+U, with a U of 3.9 eV on Mn, so the longitudinal modes and the highest frequency are less sure than the rest.", "The sums over the modes are given whether or not the crystal survives to each temperature, and leave out anharmonicity, thermal expansion and the spins' part.", "An instability between the calculated wavevectors could be missed, as could a weak one to a uniform strain.", "The Debye temperature is that of a Debye spectrum with the same mean frequency, and can lie far from the usual one, which rests on the sound waves.", "The dispersion's lines are in the reciprocal axes of the conventional cell, and run from Γ up to the wave that doubles the primitive cell. A point with * is interpolated, which is least sure for the lowest branches, and can make a real mode imaginary. At ζ = 0 the longitudinal modes have their shift for that direction.", "The remaining notes are on the crystal's structure and ground state.", "In our tests on oxides of divalent Mn or Ni, the gap in r²SCAN with a U was mostly too narrow, by up to 1.8 eV.", "r²SCAN+U can choose the wrong magnetic order, or give one to a crystal that really has none."], "structure": {"cell": {"a": 5.235, "c": 14.379}, "sites": [["Zn", "4d", "1/3", "2/3", 0.2051], ["Mn", "4d", "1/3", "2/3", 0.4856], ["Nb", "4c", 0, 0, 0.1417], ["O", "6f", 0.2871, 0, 0.25], ["O", "12g", 0.0261, 0.3382, 0.5864]], "relaxed_in": "r²SCAN+U (U = 1.7 eV on Mn)", "starting_structure": "a calculated one from the Materials Project"}, "values": {"has_imaginary_modes": false, "highest_frequency_cm-1": 784, "optical_frequencies_at_gamma_cm-1": [59, 59, 71, 71, 86, 86, 90, 101, 128, 128, 133, 133, 136, 136, 148, 154, 156, 158, 165, 165, 165, 165, 195, 195, 207, 207, 219, 219, 222, 224, 224, 225, 225, 254, 254, 255, 255, 259, 259, 260, 281, 298, 309, 309, 332, 339, 339, 339, 351, 351, 356, 356, 357, 360, 360, 364, 364, 378, 381, 383, 403, 422, 430, 430, 431, 431, 445, 556, 559, 559, 560, 560, 599, 599, 601, 601, 605, 605, 631, 631, 632, 633, 633, 735, 780, 781, 784], "frequencies_at_zone_boundary_cm-1": {"A": [31, 31, 31, 31, 69, 69, 93, 93, 99, 99, 99, 99, 110, 110, 144, 144, 144, 144, 155, 155, 161, 161, 161, 161, 200, 200, 200, 200, 204, 204, 219, 219, 219, 219, 241, 241, 241, 241, 257, 257, 257, 257, 291, 291, 323, 323, 323, 323, 336, 336, 354, 354, 354, 354, 360, 360, 363, 363, 363, 363, 383, 383, 396, 396, 430, 430, 430, 430, 447, 447, 560, 560, 560, 560, 599, 599, 603, 603, 603, 603, 632, 632, 632, 632, 632, 632, 778, 778, 783, 783], "M": [60, 63, 65, 66, 86, 88, 92, 101, 107, 111, 113, 124, 127, 131, 132, 134, 139, 148, 154, 156, 165, 167, 176, 178, 178, 189, 193, 196, 203, 207, 210, 217, 219, 225, 232, 245, 249, 250, 253, 260, 267, 271, 276, 281, 286, 291, 295, 301, 305, 310, 333, 343, 343, 348, 350, 356, 371, 372, 377, 381, 382, 391, 394, 407, 424, 434, 443, 445, 480, 483, 496, 498, 546, 550, 557, 561, 583, 586, 626, 635, 640, 651, 671, 673, 740, 741, 741, 757, 768, 769], "L": [62, 62, 73, 73, 77, 77, 103, 103, 107, 107, 117, 117, 131, 131, 135, 135, 141, 141, 154, 154, 164, 164, 178, 178, 183, 183, 198, 198, 203, 203, 214, 214, 216, 216, 245, 245, 249, 249, 257, 257, 272, 272, 281, 281, 287, 287, 293, 293, 304, 304, 343, 343, 345, 345, 353, 353, 371, 371, 378, 378, 388, 388, 398, 398, 430, 430, 444, 444, 482, 482, 497, 497, 548, 548, 559, 559, 585, 585, 631, 631, 646, 646, 671, 671, 741, 741, 750, 750, 768, 768]}, "dispersion_cm-1": {"(ζ, 0, 0)": {"ζ = 0": [0, 0, 0, 59, 61, 71, 71, 85, 86, 90, 101, 128, 129, 133, 133, 136, 136, 148, 154, 156, 158, 165, 165, 165, 172, 195, 195, 207, 207, 219, 222, 223, 224, 225, 225, 251, 254, 254, 255, 255, 259, 259, 260, 281, 298, 309, 309, 332, 339, 339, 344, 351, 351, 355, 355, 357, 361, 361, 364, 378, 381, 383, 403, 404, 422, 430, 431, 431, 445, 463, 556, 559, 560, 560, 560, 599, 599, 601, 601, 605, 631, 631, 632, 633, 633, 735, 751, 780, 781, 784], "ζ = 1/4*": [42, 58, 66, 68, 76, 79, 82, 91, 105, 112, 119, 119, 122, 138, 138, 144, 146, 148, 150, 150, 156, 156, 167, 171, 173, 190, 199, 200, 202, 205, 214, 215, 217, 229, 229, 240, 241, 254, 257, 260, 266, 275, 283, 286, 289, 298, 305, 311, 312, 316, 326, 345, 349, 350, 360, 360, 366, 366, 378, 379, 384, 384, 405, 409, 418, 426, 439, 440, 476, 482, 514, 519, 544, 545, 571, 572, 586, 592, 611, 616, 641, 644, 653, 656, 705, 738, 751, 769, 772, 779], "ζ = 1/2": [60, 63, 65, 66, 86, 88, 92, 101, 107, 111, 113, 124, 127, 131, 132, 134, 139, 148, 154, 156, 165, 167, 176, 178, 178, 189, 193, 196, 203, 207, 210, 217, 219, 225, 232, 245, 249, 250, 253, 260, 267, 271, 276, 281, 286, 291, 295, 301, 305, 310, 333, 343, 343, 348, 350, 356, 371, 372, 377, 381, 382, 391, 394, 407, 424, 434, 443, 445, 480, 483, 496, 498, 546, 550, 557, 561, 583, 586, 626, 635, 640, 651, 671, 673, 740, 741, 741, 757, 768, 769]}, "(ζ, ζ, 0)": {"ζ = 0": [0, 0, 0, 59, 61, 71, 71, 85, 86, 90, 101, 128, 129, 133, 133, 136, 136, 148, 154, 156, 158, 165, 165, 165, 172, 195, 195, 207, 207, 219, 222, 223, 224, 225, 225, 251, 254, 254, 255, 255, 259, 259, 260, 281, 298, 309, 309, 332, 339, 339, 344, 351, 351, 355, 355, 357, 361, 361, 364, 378, 381, 383, 403, 404, 422, 430, 431, 431, 445, 463, 556, 559, 560, 560, 560, 599, 599, 601, 601, 605, 631, 631, 632, 633, 633, 735, 751, 780, 781, 784], "ζ = 1/3*": [64, 64, 74, 76, 76, 97, 99, 99, 108, 109, 109, 115, 123, 127, 127, 130, 130, 137, 158, 158, 160, 160, 179, 179, 181, 188, 188, 200, 207, 207, 208, 222, 222, 224, 242, 242, 247, 250, 261, 261, 266, 266, 269, 275, 294, 294, 294, 299, 303, 313, 342, 343, 343, 355, 355, 366, 369, 371, 371, 380, 391, 391, 412, 412, 418, 418, 455, 455, 456, 456, 475, 487, 551, 556, 570, 570, 574, 574, 629, 629, 642, 642, 714, 714, 725, 725, 737, 746, 763, 771], "ζ = 1/2": [60, 63, 65, 66, 86, 88, 92, 101, 107, 111, 113, 124, 127, 131, 132, 134, 139, 148, 154, 156, 165, 167, 176, 178, 178, 189, 193, 196, 203, 207, 210, 217, 219, 225, 232, 245, 249, 250, 253, 260, 267, 271, 276, 281, 286, 291, 295, 301, 305, 310, 333, 343, 343, 348, 350, 356, 371, 372, 377, 381, 382, 391, 394, 407, 424, 434, 443, 445, 480, 483, 496, 498, 546, 550, 557, 561, 583, 586, 626, 635, 640, 651, 671, 673, 740, 741, 741, 757, 768, 769]}, "(0, 0, ζ)": {"ζ = 0": [0, 0, 0, 59, 59, 71, 71, 86, 90, 101, 105, 128, 128, 133, 133, 136, 136, 148, 154, 156, 158, 165, 165, 165, 165, 195, 195, 207, 207, 219, 219, 224, 224, 225, 225, 228, 254, 254, 255, 255, 259, 259, 281, 298, 309, 309, 332, 339, 339, 339, 351, 351, 355, 355, 357, 361, 361, 362, 364, 364, 381, 383, 390, 403, 430, 430, 431, 431, 445, 446, 559, 559, 560, 560, 599, 599, 601, 601, 605, 605, 625, 631, 631, 632, 633, 633, 775, 780, 781, 784], "ζ = 1/4*": [15, 15, 37, 47, 47, 83, 83, 86, 88, 99, 106, 116, 116, 126, 139, 139, 142, 142, 152, 157, 161, 161, 166, 166, 181, 196, 196, 205, 205, 219, 219, 221, 221, 221, 232, 232, 250, 250, 255, 255, 259, 259, 285, 296, 314, 314, 333, 333, 333, 338, 352, 352, 355, 355, 358, 361, 361, 361, 363, 363, 382, 383, 392, 401, 430, 430, 431, 431, 446, 447, 559, 559, 560, 560, 599, 599, 601, 601, 604, 604, 628, 631, 631, 633, 633, 633, 776, 779, 782, 784], "ζ = 1/2": [31, 31, 31, 31, 69, 69, 93, 93, 99, 99, 99, 99, 110, 110, 144, 144, 144, 144, 155, 155, 161, 161, 161, 161, 200, 200, 200, 200, 204, 204, 219, 219, 219, 219, 241, 241, 241, 241, 257, 257, 257, 257, 291, 291, 323, 323, 323, 323, 336, 336, 354, 354, 354, 354, 360, 360, 363, 363, 363, 363, 383, 383, 396, 396, 430, 430, 430, 430, 447, 447, 560, 560, 560, 560, 599, 599, 603, 603, 603, 603, 632, 632, 632, 632, 632, 632, 778, 778, 783, 783]}}, "density_of_states": {"bin_width_cm-1": 40, "percent_of_modes": [0, 5, 8, 10, 8, 8, 8, 8, 6, 8, 4, 3, 3, 3, 4, 3, 3, 1, 3, 3]}, "mean_frequency_cm-1": 332, "mean_frequency_by_element_cm-1": {"Zn": 159, "Mn": 188, "Nb": 252, "O": 421}, "debye_temperature_of_the_mean_frequency_K": 638, "widest_gap_cm-1": 0, "zero_point_energy_meV_per_atom": 61.8, "vibrational_free_energy_meV_per_atom": {"50 K": 62, "100 K": 60, "200 K": 50, "298 K": 31, "600 K": -61, "1000 K": -239}, "vibrational_entropy_J_per_K_mol_atoms": {"50 K": 1.5, "100 K": 5.5, "200 K": 14.1, "298 K": 21.3, "600 K": 36.5, "1000 K": 48.7}, "isochoric_heat_capacity_J_per_K_mol_atoms": {"50 K": 3.3, "100 K": 8.8, "200 K": 16.0, "298 K": 19.7, "600 K": 23.3, "1000 K": 24.3}, "isochoric_specific_heat_at_298_K_J_per_g_K": 0.517, "mean_on_site_force_constant_N_per_m": {"Zn": 135, "Mn": 135, "Nb": 523, "O": 199}, "rms_displacement_along_one_axis_at_298_K_Å": {"Zn": 0.104, "Mn": 0.085, "Nb": 0.067, "O": 0.087}, "rms_displacement_along_one_axis_at_0_K_Å": {"Zn": 0.047, "Mn": 0.044, "Nb": 0.033, "O": 0.057}, "rms_displacement_by_axis_at_298_K_Å": {"Zn": {"c": 0.139, "perpendicular to c": 0.082}, "Mn": {"c": 0.092, "perpendicular to c": 0.08}, "Nb": {"c": 0.064, "perpendicular to c": 0.069}, "O": {"c": 0.097, "perpendicular to c": 0.082}}}, "ground_state": {"method": "r²SCAN+U", "program": "dft", "energy_above_hull_meV_per_atom": 21, "magnetic_order": "antiferromagnetic"}, "notes_on_the_results": {"notes": ["The optical frequencies at Γ are without the shift of the longitudinal modes, which takes none above the highest.", "The zone's boundary is listed only where a wave doubles the cell. The softest mode there has 32% of its kinetic energy on Nb, 26% on O, 21% on Mn and 21% on Zn, and moves the atoms mostly perpendicular to c.", "The spectrum has no gap wider than 6 cm⁻¹.", "The forces are those of its calculated antiferromagnetic order at 0 K."]}, "run_times": {"this_property": ["r²SCAN+U single point, 71 runs (spin-polarised): from 30 s (30 atoms, 72 k-points) to 1.9 min (60 atoms, 36 k-points) on 16 vCPUs (AMD EPYC), summing to 83 min.", "PBEsol+U single point (30 atoms, 36 k-points, spin-polarised): 21 s on 4 vCPUs (AMD EPYC).", "PBEsol+U single point (30 atoms, 144 k-points, spin-polarised): 19 s on 16 vCPUs (AMD EPYC).", "PBEsol+U relaxation (30 atoms, 36 k-points, spin-polarised, 7 steps): 21 s on 16 vCPUs (AMD EPYC).", "PBEsol+U single point with band energies, 3 runs (30 atoms, 144 k-points, spin-polarised): from 29 s (bands at 16 k-points) to 41 s (bands at 49 k-points) on 16 vCPUs (AMD EPYC), summing to 1.8 min.", "PBEsol+U DFPT permittivity and Born charges with their ground state (30 atoms, 50 k-points, further k-points of its own for the field's response, spin-polarised): 1.9 min on 16 vCPUs (AMD EPYC).", "phonopy, phonon spectrum and thermal properties from given force constants (30 atoms): 8 s on 4 vCPUs (AMD EPYC).", "phonopy, phonon density of states from given force constants (30 atoms): 4 s on 4 vCPUs (AMD EPYC).", "phonopy, phonon dispersion from given force constants (30 atoms): 2 s on 4 vCPUs (AMD EPYC).", "Together these used 23 vCPU-hours."]}}